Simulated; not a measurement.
{"formula": "Sc2PdGa", "space_group": "Pmma", "property": "Bader charges", "method": {"name": "r²SCAN, with Bader's analysis of the density", "program": "our DFT code", "known_error": "In our tests on over 100 crystals, our DFT code's and VASP's mean charges of an element differed by 0.01 e in the median, and by about 0.3 e at most, in perchlorates, where our DFT code's match a calculation with all the electrons."}, "notes": ["Sites are numbered by element in the order of the structure's list, and are given only where an element's atoms differ by 0.05 e or more.", "A Bader charge is not an oxidation state: in a salt it's usually smaller, and in an alloy it also counts how the atoms share the space.", "Our own script averages the atoms' charges, and gives any maximum of the density on a bond between two like atoms of a non-metal or metalloid to those atoms.", "Electrons between the atoms, as in an electride, count as an atom's unless the density has a maximum there."], "structure": {"cell": {"a": 4.665, "b": 3.271, "c": 9.605}, "sites": [["Sc", "2e", 0.25, 0, 0.1118], ["Sc", "2e", 0.25, 0, 0.6151], ["Pd", "2f", 0.25, 0.5, 0.8421], ["Ga", "2f", 0.25, 0.5, 0.3546]], "relaxed_in": "r²SCAN", "starting_structure": "a calculated one from the Alexandria database"}, "values": {"mean_charges_e": {"Sc": 1.51, "Pd": -1.69, "Ga": -1.32}, "charges_of_unlike_sites_e": {"Sc1": 1.54, "Sc2": 1.47}, "mean_basin_volumes_Å3": {"Sc": 11.6, "Pd": 26.0, "Ga": 24.1}}, "ground_state": {"method": "r²SCAN", "program": "our DFT code", "energy_above_hull_meV_per_atom": 1, "magnetic_order": "none"}, "run_times": {"this_property": ["Our DFT code, r²SCAN single point with Bader charges (8 atoms, 616 k-points): 26 s on 4 vCPUs (AMD EPYC)."]}}